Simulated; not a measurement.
{"formula": "La3Mn2Sb3O14", "space_group": "R-3m", "property": "Bader charges", "method": {"name": "r²SCAN+U (U = 1.7 eV on Mn), with Bader's analysis of the density", "program": "our DFT code", "known_error": "In our tests on over 100 crystals, our DFT code's and VASP's mean charges of an element differed by 0.01 e in the median, and by about 0.3 e at most, in perchlorates, where our DFT code's match a calculation with all the electrons."}, "notes": ["A Bader charge is not an oxidation state: in a salt it's usually smaller, and in an alloy it also counts how the atoms share the space.", "Our own script averages the atoms' charges, and gives any maximum of the density on a bond between two like atoms of a non-metal or metalloid to those atoms.", "The values leave out spin–orbit coupling.", "The remaining notes are on the crystal's structure and ground state.", "In our tests on oxides of divalent Mn or Ni, the gap in r²SCAN with a U was mostly too narrow, by up to 1.8 eV.", "r²SCAN+U can choose the wrong magnetic order, or give one to a crystal that really has none."], "caution": "The crystal's structure or ground state is in some doubt; see the notes after the results.", "values": {"mean_charges_e": {"La": 2.19, "Mn": 1.56, "Sb": 3.07, "O": -1.35}, "mean_basin_volumes_Å3": {"La": 17.9, "Mn": 10.9, "Sb": 9.1, "O": 13.7}}, "structure": {"cell": {"a": 7.566, "c": 17.813}, "sites": [["La", "9d", 0.5, 0, 0.5], ["Mn", "3a", 0, 0, 0], ["Mn", "3b", 0, 0, 0.5], ["Sb", "9e", 0.5, 0, 0], ["O", "6c", 0, 0, 0.1131], ["O", "18h", 0.1312, 0.8688, 0.6852], ["O", "18h", 0.1472, 0.8528, 0.4415]], "relaxed_in": "r²SCAN+U (U = 1.7 eV on Mn)", "starting_structure": "a calculated one from the Materials Project"}, "ground_state": {"method": "r²SCAN+U", "program": "our DFT code", "energy_above_hull_meV_per_atom": 0, "magnetic_order": "ferrimagnetic", "kind_of_order_is_decided_in_this_method": false}, "notes_on_the_results": {"notes": ["The remaining notes are on the crystal's structure and ground state.", "The magnetic order is undecided, since the lowest states are too close to rank with confidence."]}, "run_times": {"this_property": ["Our DFT code, r²SCAN+U single point with Bader charges (22 atoms, 6×6×6 k-mesh, spin-polarised): 28 s on 16 vCPUs (AMD EPYC)."]}}